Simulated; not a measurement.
{"formula": "TeO2", "space_group": "C2", "property": "Pockels effect", "method": {"name": "r²SCAN perturbation theory for χ⁽²⁾, the Raman tensors, the Born charges and the vibrations at Γ, in a clamped cell at 0 K and at low optical frequency", "program": "The DFT code, with our own scripts for combining those by Veithen, Gonze and Ghosez's formula", "known_error": "In our tests on ten bulk crystals with gaps over 1.5 eV in r²SCAN, a main entry was typically 16% from the measured one and 0.6 to 1.3 times it, but three or four times off against films of AlN and GaN, and other entries were rougher."}, "notes": ["r is in Voigt's notation, with x along a, y along b and z normal to both. Symmetry gives the entries that aren't listed, and all change sign in the inverted crystal.", "Each largest value is over all polarisations of the light and directions of the field. The field's sense, which isn't given, is the one that makes r positive, and its parts' signs follow that.", "A field E changes the refractive index n by −n³rE/2.", "The electrons' and the ions' parts are given for the six largest entries only.", "The values leave out spin–orbit coupling.", "The remaining notes are on the crystal's structure and ground state.", "The gap in r²SCAN is typically 20 to 30% too narrow, by our tests."], "structure": {"cell": {"a": 7.683, "b": 4.657, "c": 5.363, "beta": 95.55}, "sites": [["Te", "4c", 0.1365, 0, 0.2728], ["O", "2a", 0, 0.7901, 0], ["O", "2b", 0, 0.7952, 0.5], ["O", "4c", 0.1959, 0.214, 0.6871]], "relaxed_in": "r²SCAN", "starting_structure": "a calculated one from the Alexandria database"}, "values": {"largest_r_pm_per_V": 16.1, "largest_n3r_pm_per_V": 154, "largest_n3r_over_the_permittivity_along_the_field_pm_per_V": 10.0, "of_the_largest_r": {"light_polarised": "at θ = 53° from z and φ = 65° from x", "field": "at θ = 38° from z and φ = 37° from x", "electrons_part_pm_per_V": 1.33, "ions_part_pm_per_V": 14.8, "clamped_permittivity_along_the_field": 31.9, "vibrations_that_give_most": [{"frequency_cm-1": 104, "part_pm_per_V": 4.76, "kinetic_energy": "76% on Te and 24% on O"}, {"frequency_cm-1": 238, "part_pm_per_V": 4.3, "kinetic_energy": "86% on O and 14% on Te"}, {"frequency_cm-1": 176, "part_pm_per_V": 1.88, "kinetic_energy": "98% on O"}]}, "of_the_largest_n3r": {"light_polarised": "at θ = 47° from z and φ = 56° from x", "field": "at θ = 39° from z and φ = 37° from x", "refractive_index": 2.151, "r_pm_per_V": 15.5, "electrons_part_pm_per_V": 1.24, "ions_part_pm_per_V": 14.3, "vibrations_that_give_most": [{"frequency_cm-1": 104, "part_pm_per_V": 4.56, "kinetic_energy": "76% on Te and 24% on O"}, {"frequency_cm-1": 238, "part_pm_per_V": 4.15, "kinetic_energy": "86% on O and 14% on Te"}]}, "of_the_largest_n3r_over_the_permittivity": {"light_polarised": "at θ = 49° from z and φ = 47° from x", "field": "at θ = 83° from z and φ = 76° from x", "refractive_index": 2.176, "r_pm_per_V": 8.67, "electrons_part_pm_per_V": 1.07, "ions_part_pm_per_V": 7.6, "clamped_permittivity_along_the_field": 8.89, "vibrations_that_give_most": [{"frequency_cm-1": 522, "part_pm_per_V": 1.34, "kinetic_energy": "83% on O and 17% on Te"}, {"frequency_cm-1": 104, "part_pm_per_V": 0.98, "kinetic_energy": "76% on Te and 24% on O"}]}, "r_pm_per_V": {"r43": -12.3, "r22": -7.16, "r61": -6.76, "r41": -5.35, "r63": -3.97, "r32": -3.32, "r12": -2.99, "r52": -1.97}, "electrons_parts_pm_per_V": {"r43": -1.17, "r22": -1.51, "r61": -0.92, "r41": 0.13, "r63": 0.16, "r32": -0.89}, "ions_parts_pm_per_V": {"r43": -11.1, "r22": -5.65, "r61": -5.84, "r41": -5.47, "r63": -4.13, "r32": -2.43}, "refractive_indices_for_light_polarised": {"along b": 1.939, "at θ = 55° from z and φ = 180° from x": 2.091, "at θ = 35° from z and φ = 0° from x": 2.312}}, "measured": ["Measured on TeO2 (P41212): refractive index 2.27 (at 589 nm, in the basal plane).", "Measured on TeO2 (P41212): refractive index 2.332 (at 488 nm, in the basal plane)."], "ground_state": {"method": "r²SCAN", "program": "dft", "energy_above_hull_meV_per_atom": 35, "magnetic_order": "none"}, "notes_on_the_results": {"notes": ["The electrons' response keeps r²SCAN's own gap, which is about 3.8 eV on its k-mesh, though a mesh can miss the band edges. The cell is clamped, as above its acoustic resonances, so the part that a piezoelectric strain adds is left out.", "The remaining notes are on the crystal's structure and ground state.", "The crystal lies 35 meV per atom above another structure of this formula, a measured one (COD 1520934) in space group P2_12_12_1.", "Another structure of this formula, a measured one (COD 1530871) in space group P4_32_12, lies 34 meV per atom below the crystal."]}, "run_times": {"this_property": ["r²SCAN DFPT Raman tensors and χ⁽²⁾ with their ground state (6 atoms, 48 k-points, 180-point k-mesh for the density and further k-points of its own for the field's response): 35 s on 16 vCPUs (Intel Xeon).", "r²SCAN DFPT Γ-point phonons, permittivity and Born charges with their ground state (6 atoms, 90 k-points, further k-points of its own for the field's response): 18 s on 16 vCPUs (AMD EPYC).", "Together these used 14 vCPU-minutes."]}}